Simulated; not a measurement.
{"formula": "CsCePdCl6", "space_group": "C2", "property": "electric field gradients and quadrupole couplings", "method": {"name": "r²SCAN+U (U = 1 eV on Ce)", "program": "dft", "known_error": "In our tests on 74 crystals, none a known magnet or with a U, 83 quadrupole couplings lay typically 10% from the measured ones, but small ones can be far off, and in four salts with nearly degenerate d orbitals Fe's Mössbauer splittings were mostly 1.6 to 3 times too large."}, "notes": ["The gradients are for atoms at rest. Vzz is the tensor's principal value of largest size. A coupling is the size of eQVzz/h, for the isotope's tabulated quadrupole moment Q (Stone, IAEA, INDC(NDS)-0833, 2021). A site's number counts its element's sites in the structure's order.", "Spin–orbit coupling is left out, which can move the gradients at and beside Ce. In our tests it moved some heavy elements' by next to nothing, and Bi's in Bi₂Se₃ by over half.", "The gradients are those of the magnetic state, whose order, uneven filling of the orbitals or slight distortion can give a site a gradient or an asymmetry that the structure's symmetry forbids. Where it makes a site's atoms differ, the largest is given. An NQR line leaves out the hyperfine field of that order, which would split it.", "The remaining notes are on the crystal's structure and ground state.", "In our tests on UO₂, CeO₂ and CeF₃, the gap in r²SCAN+U was about 1 to 3 eV too narrow (against the measured gaps in Chen and Kaltsoyannis, J. Phys. Chem. C 126, 11426, 2022; Lukens et al., Chemical Science, 2023; and Itoh et al., Journal of Luminescence, 2009).", "r²SCAN+U can choose the wrong magnetic order, or give one to a crystal that really has none."], "caution": "Some of these results are doubtful; see the notes after them.", "structure": {"cell": {"a": 7.118, "b": 10.46, "c": 8.386, "beta": 100.15}, "sites": [["Cs", "2a", 0, 0, 0], ["Ce", "2b", 0, 0.6353, 0.5], ["Pd", "2b", 0, 0.2539, 0.5], ["Cl", "4c", 0.1674, 0.4101, 0.6615], ["Cl", "4c", 0.1865, 0.7477, 0.7693], ["Cl", "4c", 0.1786, 0.0984, 0.655]], "relaxed_in": "r²SCAN+U (U = 1 eV on Ce)", "starting_structure": "a calculated one from the Alexandria database"}, "values": {"sites": {"Cs": {"Vzz_1e21_V_per_m2": -3.38, "asymmetry": 0.87, "isotope": "133Cs", "quadrupole_coupling_size_MHz": 0.28, "highest_NQR_line_MHz": 0.055}, "Ce": {"Vzz_1e21_V_per_m2": null}, "Pd": {"Vzz_1e21_V_per_m2": null}, "Cl1": {"Vzz_1e21_V_per_m2": 16.5, "asymmetry": 0.29, "Vzz_axis": "towards a neighbouring Pd", "isotope": "35Cl", "quadrupole_coupling_size_MHz": 32.6, "highest_NQR_line_MHz": 16.5}, "Cl2": {"Vzz_1e21_V_per_m2": 2.49, "asymmetry": 0.4, "Vzz_axis": "towards a neighbouring Ce", "isotope": "35Cl", "quadrupole_coupling_size_MHz": 4.91, "highest_NQR_line_MHz": 2.52}, "Cl3": {"Vzz_1e21_V_per_m2": 17.0, "asymmetry": 0.57, "Vzz_axis": "towards a neighbouring Pd", "isotope": "35Cl", "quadrupole_coupling_size_MHz": 33.7, "highest_NQR_line_MHz": 17.7}}}, "ground_state": {"method": "r²SCAN+U", "program": "dft", "energy_above_hull_meV_per_atom": 59, "magnetic_order": "antiferromagnetic"}, "notes_on_the_results": {"notes": ["In 10²¹ V/m², Vzz comes out as −13.2 (asymmetry 0.14) at Ce. That isn't given as a value, since the f shell may be partly filled, and this calculation can't be relied on for which of its orbitals are filled.", "In 10²¹ V/m², Vzz comes out as −22.2 (asymmetry 0.01) at Pd. That isn't given as a value, since it's what is left of large parts that cancel, on which our codes have disagreed.", "By Löwdin's projections, Cl1's p orbital along the axis of Vzz holds 1.62 electrons, and the two across it 1.88 each on average; Cl2's p orbital along the axis of Vzz holds 1.78 electrons, and the two across it 1.86 each on average; Cl3's p orbital along the axis of Vzz holds 1.62 electrons, and the two across it 1.88 each on average. These counts move charge from anions to cations, so they compare only between sites with like neighbours, and to about 0.03 electron. In our tests such counts followed large changes of a gradient, but not always those of about 10%.", "Where the asymmetry is near 1, Vzz's sign and axis say little.", "The remaining notes are on the crystal's structure and ground state.", "The electrons with a U may settle in several states, and this is the lowest that a search found in this cell."]}, "run_times": {"this_property": ["r²SCAN+U single point with electric field gradients (18 atoms, 72 k-points, spin-polarised): 2.7 min on 16 vCPUs (Intel Xeon).", "r²SCAN+U single point (18 atoms, 72 k-points, spin-polarised): 3.1 min on 16 vCPUs (Intel Xeon).", "Together these used 94 vCPU-minutes."]}}